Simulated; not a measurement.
{"material": "amorphous AlLaO₃ on Si", "family": "amorphous insulators on silicon, germanium and other cubic channels", "design": {"channel": "Si", "host": "Al", "guest": "La", "share": 0.5, "nitrogen": 0}, "what": "one periodic stack of amorphous AlLaO₃ and Si(001), with two interfaces", "formula": "Al23La23O85Si88", "method": "A stack is periodic, with two abrupt interfaces on Si(001), and has no native oxide, interlayer, hydrogen or fixed charge. The insulator has just enough extra anions to take the electrons of the faces' cut bonds. The insulator was melted and quenched between the faces by the learned potential PET-MAD, with every mass set to 25 u, under restraints that keep the channel whole, its back bonds free of anions, the anions apart and the film unpolarised. Then r²SCAN relaxed it for up to about eight steps at one k-point, with the channel's inner planes held, and lined up the two sides by the potentials at their atoms. The insulator's edges are medians over 6 cells of the glass alone, which PET-MAD quenched and r²SCAN relaxed. They are from PBE0 with 1/ε∞ of exact exchange, in one snapshot of PET-MAD's zero-point and 300 K vibrations. The channel's edges are HSE06's at r²SCAN's lattice, with the valence edge raised as spin–orbit coupling raises r²SCAN's. The code is our DFT code, but for the channel's lattice and spin–orbit shift and the glass's ε∞, which are VASP's.", "check_against_measurements": {"summary": "This method failed its check, against internal photoemission from one group on 12 channels and photoemission from seven groups on silicon. Between channels, a change in the insulator's conduction edge over the channel's valence edge was 0.68 eV off (root mean square), where 0.5 was allowed and predicting no change gives 0.70. A change of insulator was 0.69 eV off for electrons, against 0.64, and 0.87 for holes, against 0.92. Without silica, both were about twice as far off as predicting no change. Against internal photoemission, the conduction edges of insulators other than silica lay 0.5 eV too low on silicon, on average, and 0.5 eV too high on germanium. Barriers for holes were 0.7 eV too high on average, and Al₂O₃'s and HfO₂'s on silicon 0.9 to 2.3 eV too high. Nine of the alloy channels weren't compared, SiGe among them. The channel's gap, which the barrier for electrons subtracts, is unchecked, as are the density, the permittivity and the bonds.", "properties": {}}, "caveats": ["The potential feels no long-range field, and it sets where the ions near the interface end up, and so the interface's dipole. Melting eight pairs again in r²SCAN moved their mean barriers by up to 0.7 eV, and the standard errors leave that out.", "A stack has a gap if r²SCAN gives it over 0.3 eV at its one k-point. The others are averaged in, and the mean is unsound if they are the majority.", "By our own rule, a cell is partly crystallised if its cations' strongest Bragg peak is over half a perfect crystal's. Glassy ones have 0.15 to 0.4 of it, and some lie between.", "The hybrid's gaps of these glasses can miss those of real films by about 2 eV either way. Silica's is 9.9 eV against a measured 8.9 (Afanas'ev and Stesmans, 2000)."], "against_photoemission": "In this design's mean, the insulator's conduction edge over the channel's valence edge is 0.14 eV above one group's measured value, and the barrier for holes is 0.30 eV above what follows from that group's gap of the insulator.", "this_stack": {"electron_barrier_ev": 2.321, "hole_barrier_ev": 2.704, "r2scan_gap_at_one_k_point_ev": 1.036}, "mean_of_all_stacks": {"electron_barrier_ev": 2.124, "hole_barrier_ev": 2.901, "percent_with_a_gap": 100.0}, "partly_crystallised": false, "strongest_bragg_peak_of_the_cations": 0.192, "mean_atom_of_the_channel_faces": {"bonds_to_insulator_anions": 2.0, "bonds_to_insulator_cations": 0.0, "bonds_along_the_face": 0.0, "share_with_under_four_bonds": 0.0}, "largest_force_left_ev_angstrom": 0.519, "quench_ps": 13.8, "structure_from_learned_potential": {"lattice_angstrom": [[10.88, 0.0, 0.0], [0.0, 10.88, 0.0], [0.0, 0.0, 32.154]], "sites_fractional": [["Si", 0.978, 0.968, 0.425], ["Si", 0.2684, 0.2641, 0.426], ["Si", 0.0331, 0.5067, 0.425], ["Si", 0.2209, 0.7305, 0.4192], ["Si", 0.5189, 0.0309, 0.4257], ["Si", 0.7381, 0.2256, 0.4272], ["Si", 0.4793, 0.4711, 0.4234], ["Si", 0.7711, 0.7613, 0.4233], ["Si", 0.1315, 0.369, 0.3809], ["Si", 0.3752, 0.1263, 0.382], ["Si", 0.1187, 0.8737, 0.3787], ["Si", 0.374, 0.62, 0.3813], ["Si", 0.629, 0.3684, 0.3832], ["Si", 0.8738, 0.1173, 0.3833], ["Si", 0.6251, 0.8771, 0.3836], ["Si", 0.877, 0.613, 0.3836], ["Si", 0.9981, 0.2466, 0.3402], ["Si", 0.2501, 0.0002, 0.3393], ["Si", 0.9954, 0.7442, 0.3384], ["Si", 0.2495, 0.4977, 0.3378], ["Si", 0.5001, 0.2499, 0.3389], ["Si", 0.7488, 0.9989, 0.3389], ["Si", 0.5004, 0.7503, 0.3401], ["Si", 0.7486, 0.4971, 0.3398], ["Si", 0.125, 0.125, 0.2961], ["Si", 0.375, 0.375, 0.2961], ["Si", 0.125, 0.625, 0.2961], ["Si", 0.375, 0.875, 0.2961], ["Si", 0.625, 0.125, 0.2961], ["Si", 0.875, 0.375, 0.2961], ["Si", 0.625, 0.625, 0.2961], ["Si", 0.875, 0.875, 0.2961], ["Si", 0.0, 0.0, 0.2538], ["Si", 0.25, 0.25, 0.2538], ["Si", 0.0, 0.5, 0.2538], ["Si", 0.25, 0.75, 0.2538], ["Si", 0.5, 0.0, 0.2538], ["Si", 0.75, 0.25, 0.2538], ["Si", 0.5, 0.5, 0.2538], ["Si", 0.75, 0.75, 0.2538], ["Si", 0.125, 0.375, 0.2115], ["Si", 0.375, 0.125, 0.2115], ["Si", 0.125, 0.875, 0.2115], ["Si", 0.375, 0.625, 0.2115], ["Si", 0.625, 0.375, 0.2115], ["Si", 0.875, 0.125, 0.2115], ["Si", 0.625, 0.875, 0.2115], ["Si", 0.875, 0.625, 0.2115], ["Si", 0.0, 0.25, 0.1692], ["Si", 0.25, 0.0, 0.1692], ["Si", 0.0, 0.75, 0.1692], ["Si", 0.25, 0.5, 0.1692], ["Si", 0.5, 0.25, 0.1692], ["Si", 0.75, 0.0, 0.1692], ["Si", 0.5, 0.75, 0.1692], ["Si", 0.75, 0.5, 0.1692], ["Si", 0.125, 0.125, 0.1269], ["Si", 0.375, 0.375, 0.1269], ["Si", 0.125, 0.625, 0.1269], ["Si", 0.375, 0.875, 0.1269], ["Si", 0.625, 0.125, 0.1269], ["Si", 0.875, 0.375, 0.1269], ["Si", 0.625, 0.625, 0.1269], ["Si", 0.875, 0.875, 0.1269], ["Si", 0.997, 0.0034, 0.0855], ["Si", 0.2552, 0.2455, 0.0842], ["Si", 0.9962, 0.5029, 0.0867], ["Si", 0.2578, 0.7453, 0.0876], ["Si", 0.4999, 0.0004, 0.0826], ["Si", 0.7474, 0.2548, 0.0843], ["Si", 0.5045, 0.4997, 0.0823], ["Si", 0.744, 0.7554, 0.0823], ["Si", 0.1324, 0.3835, 0.0479], ["Si", 0.3725, 0.1194, 0.0381], ["Si", 0.1235, 0.8651, 0.0505], ["Si", 0.3921, 0.6426, 0.0417], ["Si", 0.625, 0.3727, 0.0374], ["Si", 0.8811, 0.1376, 0.043], ["Si", 0.6299, 0.8889, 0.036], ["Si", 0.8658, 0.62, 0.0434], ["Si", 0.9953, 0.2836, 0.0039], ["Si", 0.2436, 0.9691, 0.004], ["Si", 0.0194, 0.7238, 0.0089], ["Si", 0.2399, 0.5321, 0.0099], ["Si", 0.5188, 0.2249, 0.9954], ["Si", 0.7478, 0.0398, 0.9971], ["Si", 0.4777, 0.794, 0.9929], ["Si", 0.7733, 0.4808, 0.9957], ["O", 0.9001, 0.0127, 0.6432], ["La", 0.3191, 0.579, 0.7047], ["Al", 0.4361, 0.1086, 0.5914], ["O", 0.4292, 0.8173, 0.5302], ["Al", 0.0633, 0.5125, 0.5235], ["Al", 0.821, 0.9413, 0.7751], ["O", 0.068, 0.2288, 0.6497], ["O", 0.7421, 0.0854, 0.7728], ["O", 0.2425, 0.2226, 0.8198], ["Al", 0.9912, 0.9367, 0.9505], ["La", 0.2192, 0.4508, 0.8292], ["O", 0.9703, 0.5889, 0.6288], ["O", 0.5247, 0.7691, 0.9454], ["O", 0.6243, 0.1309, 0.441], ["O", 0.4291, 0.3937, 0.8095], ["O", 0.4838, 0.7548, 0.6731], ["O", 0.1318, 0.4438, 0.7647], ["O", 0.5216, 0.5222, 0.4691], ["O", 0.2863, 0.4844, 0.965], ["La", 0.1314, 0.0343, 0.8132], ["Al", 0.9317, 0.2968, 0.8453], ["O", 0.6138, 0.9974, 0.8999], ["La", 0.3744, 0.6694, 0.5845], ["Al", 0.0801, 0.7058, 0.6306], ["O", 0.481, 0.4861, 0.9013], ["O", 0.192, 0.7701, 0.7277], ["O", 0.2708, 0.7877, 0.4621], ["O", 0.5837, 0.6058, 0.8245], ["La", 0.9234, 0.5017, 0.772], ["O", 0.9324, 0.6347, 0.7179], ["La", 0.2957, 0.7919, 0.8992], ["O", 0.806, 0.2697, 0.625], ["O", 0.9001, 0.8843, 0.7313], ["O", 0.0062, 0.4354, 0.8572], ["Al", 0.4739, 0.5428, 0.792], ["O", 0.0264, 0.8079, 0.6714], ["La", 0.6347, 0.4116, 0.6101], ["O", 0.8948, 0.3892, 0.9885], ["O", 0.5564, 0.3706, 0.6775], ["O", 0.4745, 0.8463, 0.864], ["Al", 0.3772, 0.9737, 0.5182], ["O", 0.9217, 0.5908, 0.5263], ["O", 0.4442, 0.112, 0.5369], ["La", 0.768, 0.0846, 0.5976], ["Al", 0.6321, 0.6973, 0.6546], ["O", 0.5745, 0.6246, 0.6093], ["O", 0.9199, 0.9492, 0.8186], ["Al", 0.6355, 0.4544, 0.7147], ["O", 0.7229, 0.764, 0.8776], ["O", 0.3793, 0.3651, 0.4389], ["O", 0.5579, 0.2032, 0.6085], ["O", 0.8092, 0.2815, 0.4668], ["O", 0.0114, 0.9417, 0.8975], ["O", 0.2997, 0.179, 0.6115], ["O", 0.2254, 0.6223, 0.6392], ["La", 0.0717, 0.4768, 0.9278], ["La", 0.445, 0.3373, 0.5205], ["O", 0.6958, 0.8449, 0.7905], ["Al", 0.0218, 0.7635, 0.729], ["O", 0.7867, 0.2803, 0.8691], ["O", 0.2712, 0.3777, 0.6857], ["O", 0.148, 0.6337, 0.8904], ["O", 0.2982, 0.9628, 0.6762], ["Al", 0.8781, 0.8828, 0.6743], ["Al", 0.8897, 0.553, 0.6734], ["O", 0.4538, 0.9715, 0.4665], ["O", 0.0583, 0.7195, 0.7849], ["O", 0.5347, 0.013, 0.6963], ["Al", 0.4717, 0.0142, 0.8719], ["La", 0.4322, 0.2071, 0.68], ["O", 0.0877, 0.3699, 0.5488], ["O", 0.0168, 0.4457, 0.4709], ["O", 0.8965, 0.185, 0.7121], ["Al", 0.6982, 0.7184, 0.8241], ["O", 0.8306, 0.6247, 0.8224], ["La", 0.8174, 0.0596, 0.8767], ["O", 0.2198, 0.2225, 0.4706], ["Al", 0.9138, 0.2633, 0.6648], ["Al", 0.3989, 0.233, 0.8032], ["O", 0.3267, 0.0134, 0.8957], ["Al", 0.598, 0.8335, 0.9008], ["La", 0.5289, 0.9893, 0.7659], ["O", 0.013, 0.1691, 0.8645], ["O", 0.0642, 0.2572, 0.9602], ["La", 0.9846, 0.7522, 0.8535], ["O", 0.1377, 0.0008, 0.9683], ["O", 0.9265, 0.2756, 0.7908], ["O", 0.389, 0.4474, 0.5765], ["O", 0.1098, 0.8138, 0.591], ["O", 0.8777, 0.8592, 0.4371], ["O", 0.9386, 0.4077, 0.69], ["O", 0.7393, 0.5244, 0.9497], ["Al", 0.2308, 0.7614, 0.7867], ["O", 0.6395, 0.3958, 0.5365], ["O", 0.2238, 0.9778, 0.535], ["La", 0.7714, 0.4983, 0.4922], ["O", 0.9762, 0.785, 0.9655], ["O", 0.0311, 0.0078, 0.4693], ["O", 0.7304, 0.37, 0.7488], ["O", 0.4631, 0.9603, 0.6111], ["O", 0.7185, 0.5587, 0.6781], ["O", 0.5178, 0.5386, 0.7398], ["La", 0.4863, 0.7464, 0.4687], ["La", 0.1036, 0.8123, 0.5187], ["O", 0.4822, 0.1159, 0.8307], ["O", 0.1969, 0.8317, 0.8375], ["La", 0.1805, 0.1561, 0.9095], ["O", 0.3279, 0.6264, 0.7898], ["O", 0.1863, 0.6145, 0.5334], ["O", 0.245, 0.3594, 0.8999], ["O", 0.8417, 0.0072, 0.9577], ["O", 0.447, 0.2752, 0.9547], ["O", 0.9592, 0.0941, 0.5627], ["O", 0.6357, 0.1333, 0.9823], ["O", 0.3218, 0.9026, 0.7715], ["La", 0.1885, 0.3825, 0.614], ["Al", 0.2376, 0.9313, 0.7243], ["O", 0.4162, 0.1809, 0.7522], ["La", 0.0259, 0.2014, 0.5049], ["La", 0.6715, 0.4796, 0.8824], ["Al", 0.3782, 0.4018, 0.9293], ["O", 0.746, 0.8086, 0.6573], ["O", 0.1181, 0.6286, 0.4337], ["La", 0.1155, 0.0293, 0.6123], ["La", 0.1154, 0.2648, 0.7254], ["Al", 0.4513, 0.9134, 0.663], ["O", 0.7056, 0.704, 0.4642], ["Al", 0.809, 0.2253, 0.755], ["O", 0.1227, 0.6202, 0.9929], ["O", 0.137, 0.046, 0.7424], ["O", 0.3464, 0.8726, 0.9824]]}, "structure_after_r2scan": {"lattice_angstrom": [[10.88, 0.0, 0.0], [0.0, 10.88, 0.0], [0.0, 0.0, 32.154]], "sites_fractional": [["Si", 0.9781, 0.9661, 0.423], ["Si", 0.2699, 0.2675, 0.4238], ["Si", 0.0267, 0.5137, 0.4237], ["Si", 0.2237, 0.7298, 0.4176], ["Si", 0.5181, 0.0312, 0.4237], ["Si", 0.7397, 0.2214, 0.4258], ["Si", 0.4771, 0.4773, 0.4216], ["Si", 0.7685, 0.7622, 0.4216], ["Si", 0.1267, 0.3707, 0.3813], ["Si", 0.3743, 0.1271, 0.3807], ["Si", 0.1205, 0.8733, 0.3779], ["Si", 0.3743, 0.6219, 0.3792], ["Si", 0.6297, 0.3706, 0.3835], ["Si", 0.8753, 0.1171, 0.3821], ["Si", 0.6232, 0.8771, 0.3824], ["Si", 0.8754, 0.6171, 0.3817], ["Si", 0.9982, 0.2469, 0.3395], ["Si", 0.2499, 0.0001, 0.3385], ["Si", 0.9965, 0.7452, 0.3375], ["Si", 0.2477, 0.4965, 0.3376], ["Si", 0.5012, 0.2511, 0.3387], ["Si", 0.7492, 0.9989, 0.3383], ["Si", 0.5004, 0.7511, 0.3389], ["Si", 0.7484, 0.4971, 0.3391], ["Si", 0.125, 0.125, 0.2961], ["Si", 0.375, 0.375, 0.2961], ["Si", 0.125, 0.625, 0.2961], ["Si", 0.375, 0.875, 0.2961], ["Si", 0.625, 0.125, 0.2961], ["Si", 0.875, 0.375, 0.2961], ["Si", 0.625, 0.625, 0.2961], ["Si", 0.875, 0.875, 0.2961], ["Si", 0.0, 0.0, 0.2538], ["Si", 0.25, 0.25, 0.2538], ["Si", 0.0, 0.5, 0.2538], ["Si", 0.25, 0.75, 0.2538], ["Si", 0.5, 0.0, 0.2538], ["Si", 0.75, 0.25, 0.2538], ["Si", 0.5, 0.5, 0.2538], ["Si", 0.75, 0.75, 0.2538], ["Si", 0.125, 0.375, 0.2115], ["Si", 0.375, 0.125, 0.2115], ["Si", 0.125, 0.875, 0.2115], ["Si", 0.375, 0.625, 0.2115], ["Si", 0.625, 0.375, 0.2115], ["Si", 0.875, 0.125, 0.2115], ["Si", 0.625, 0.875, 0.2115], ["Si", 0.875, 0.625, 0.2115], ["Si", 0.0, 0.25, 0.1692], ["Si", 0.25, 0.0, 0.1692], ["Si", 0.0, 0.75, 0.1692], ["Si", 0.25, 0.5, 0.1692], ["Si", 0.5, 0.25, 0.1692], ["Si", 0.75, 0.0, 0.1692], ["Si", 0.5, 0.75, 0.1692], ["Si", 0.75, 0.5, 0.1692], ["Si", 0.125, 0.125, 0.1269], ["Si", 0.375, 0.375, 0.1269], ["Si", 0.125, 0.625, 0.1269], ["Si", 0.375, 0.875, 0.1269], ["Si", 0.625, 0.125, 0.1269], ["Si", 0.875, 0.375, 0.1269], ["Si", 0.625, 0.625, 0.1269], ["Si", 0.875, 0.875, 0.1269], ["Si", 0.9972, 0.0033, 0.0852], ["Si", 0.2534, 0.247, 0.0841], ["Si", 0.9945, 0.5044, 0.0861], ["Si", 0.2585, 0.7447, 0.0869], ["Si", 0.4982, 0.0019, 0.0826], ["Si", 0.7469, 0.2559, 0.084], ["Si", 0.5033, 0.5016, 0.0817], ["Si", 0.7442, 0.7555, 0.0822], ["Si", 0.1312, 0.3848, 0.0472], ["Si", 0.3703, 0.1215, 0.0377], ["Si", 0.1224, 0.8638, 0.0499], ["Si", 0.3926, 0.6439, 0.0393], ["Si", 0.6239, 0.375, 0.037], ["Si", 0.8824, 0.14, 0.0427], ["Si", 0.6305, 0.8915, 0.0364], ["Si", 0.8647, 0.6226, 0.0418], ["Si", 0.9923, 0.2888, 0.0028], ["Si", 0.2437, 0.9685, 0.0042], ["Si", 0.0199, 0.7246, 0.0067], ["Si", 0.2388, 0.5314, 0.0085], ["Si", 0.5179, 0.2268, 0.9951], ["Si", 0.7464, 0.0433, 0.9975], ["Si", 0.4819, 0.8019, 0.9912], ["Si", 0.7701, 0.4833, 0.9942], ["O", 0.9255, 0.0407, 0.6451], ["La", 0.3189, 0.5768, 0.7093], ["Al", 0.4596, 0.1266, 0.5879], ["O", 0.4144, 0.8367, 0.5312], ["Al", 0.0306, 0.5057, 0.5254], ["Al", 0.8368, 0.9611, 0.7727], ["O", 0.0906, 0.241, 0.6466], ["O", 0.7602, 0.1071, 0.7699], ["O", 0.2542, 0.2515, 0.8037], ["Al", 0.9883, 0.9407, 0.9508], ["La", 0.2347, 0.4645, 0.826], ["O", 0.9991, 0.6118, 0.6259], ["O", 0.5342, 0.7899, 0.9432], ["O", 0.6257, 0.1275, 0.4384], ["O", 0.4498, 0.4149, 0.8069], ["O", 0.5138, 0.7744, 0.6623], ["O", 0.1562, 0.4747, 0.7589], ["O", 0.5106, 0.5322, 0.4675], ["O", 0.2836, 0.4798, 0.9637], ["La", 0.1524, 0.0555, 0.808], ["Al", 0.9451, 0.3128, 0.8411], ["O", 0.6204, 0.0253, 0.8973], ["La", 0.4084, 0.7011, 0.5937], ["Al", 0.109, 0.7279, 0.6312], ["O", 0.4762, 0.4866, 0.8992], ["O", 0.2103, 0.7845, 0.7266], ["O", 0.2742, 0.7866, 0.4605], ["O", 0.6007, 0.627, 0.8252], ["La", 0.9394, 0.526, 0.7703], ["O", 0.9588, 0.6489, 0.7144], ["La", 0.3132, 0.803, 0.8956], ["O", 0.8274, 0.2787, 0.6207], ["O", 0.9143, 0.8987, 0.7294], ["O", 0.0181, 0.4532, 0.8522], ["Al", 0.4937, 0.5661, 0.7906], ["O", 0.0486, 0.8306, 0.6703], ["La", 0.6679, 0.424, 0.6026], ["O", 0.8917, 0.3932, 0.9874], ["O", 0.572, 0.4058, 0.6705], ["O", 0.4898, 0.8674, 0.8617], ["Al", 0.3796, 0.9969, 0.517], ["O", 0.8744, 0.5258, 0.538], ["O", 0.4558, 0.1308, 0.5336], ["La", 0.7826, 0.0837, 0.5989], ["Al", 0.6656, 0.7181, 0.6477], ["O", 0.613, 0.6429, 0.6021], ["O", 0.9371, 0.9681, 0.8158], ["Al", 0.6521, 0.4826, 0.7094], ["O", 0.7422, 0.8048, 0.8751], ["O", 0.379, 0.3695, 0.4355], ["O", 0.5827, 0.2134, 0.6075], ["O", 0.8107, 0.2714, 0.4662], ["O", 0.0119, 0.9632, 0.8984], ["O", 0.3255, 0.201, 0.6075], ["O", 0.2462, 0.6386, 0.643], ["La", 0.079, 0.485, 0.9233], ["La", 0.4138, 0.3551, 0.5219], ["O", 0.7095, 0.8671, 0.7883], ["Al", 0.0401, 0.7818, 0.7273], ["O", 0.7997, 0.2949, 0.8648], ["O", 0.2857, 0.3852, 0.6839], ["O", 0.1621, 0.6454, 0.8881], ["O", 0.3216, 0.9734, 0.6727], ["Al", 0.9014, 0.9058, 0.6727], ["Al", 0.9146, 0.5695, 0.6693], ["O", 0.4517, 0.9782, 0.4653], ["O", 0.0743, 0.7385, 0.7833], ["O", 0.5588, 0.0311, 0.692], ["Al", 0.4786, 0.0356, 0.869], ["La", 0.457, 0.2335, 0.6743], ["O", 0.101, 0.3708, 0.5461], ["O", 0.9935, 0.4636, 0.4698], ["O", 0.9157, 0.2052, 0.7097], ["Al", 0.7136, 0.7435, 0.8237], ["O", 0.8469, 0.652, 0.8201], ["La", 0.8276, 0.0732, 0.8732], ["O", 0.2269, 0.2279, 0.4693], ["Al", 0.9348, 0.2712, 0.6605], ["Al", 0.4171, 0.2566, 0.7966], ["O", 0.3337, 0.0293, 0.8929], ["Al", 0.6113, 0.8611, 0.8994], ["La", 0.5469, 0.0127, 0.7619], ["O", 0.0292, 0.186, 0.8591], ["O", 0.0578, 0.2624, 0.9584], ["La", 0.9992, 0.7737, 0.8516], ["O", 0.1367, 0.002, 0.969], ["O", 0.9414, 0.301, 0.7864], ["O", 0.3746, 0.4865, 0.5756], ["O", 0.1552, 0.8318, 0.5923], ["O", 0.8742, 0.8615, 0.4352], ["O", 0.9634, 0.4219, 0.6823], ["O", 0.7346, 0.5235, 0.9477], ["Al", 0.2474, 0.7804, 0.785], ["O", 0.6129, 0.3935, 0.5336], ["O", 0.2264, 0.0166, 0.5328], ["La", 0.7512, 0.4827, 0.4882], ["O", 0.9788, 0.7862, 0.9629], ["O", 0.0353, 0.0044, 0.4669], ["O", 0.7474, 0.3941, 0.7428], ["O", 0.4834, 0.9764, 0.6064], ["O", 0.7443, 0.5845, 0.6743], ["O", 0.5361, 0.5624, 0.738], ["La", 0.4871, 0.7541, 0.4725], ["La", 0.1241, 0.8299, 0.5197], ["O", 0.4843, 0.1365, 0.8272], ["O", 0.2112, 0.853, 0.8353], ["La", 0.1753, 0.154, 0.9112], ["O", 0.346, 0.6467, 0.7909], ["O", 0.1296, 0.6289, 0.5303], ["O", 0.2459, 0.3581, 0.897], ["O", 0.8383, 0.0071, 0.9582], ["O", 0.4485, 0.2765, 0.9537], ["O", 0.9693, 0.0839, 0.5605], ["O", 0.6349, 0.1358, 0.982], ["O", 0.3389, 0.9213, 0.7688], ["La", 0.1903, 0.4164, 0.6129], ["Al", 0.2574, 0.9438, 0.7204], ["O", 0.4527, 0.2062, 0.7469], ["La", 0.0381, 0.1938, 0.5055], ["La", 0.6666, 0.4778, 0.88], ["Al", 0.3762, 0.3999, 0.9278], ["O", 0.7735, 0.8366, 0.6497], ["O", 0.1208, 0.6283, 0.431], ["La", 0.1423, 0.0502, 0.6107], ["La", 0.1307, 0.2807, 0.7234], ["Al", 0.4761, 0.9335, 0.6588], ["O", 0.7056, 0.7041, 0.4627], ["Al", 0.824, 0.2487, 0.751], ["O", 0.122, 0.6194, 0.9912], ["O", 0.1548, 0.0584, 0.7377], ["O", 0.3479, 0.8765, 0.9809]]}, "definitions": "The barrier for holes is the channel's valence edge less the insulator's, and that for electrons is the insulator's conduction edge less the channel's. By our own rule, the glass's valence edge passes over one filled level for every 20 anions, which in oxides usually puts it 0.2 to 0.7 eV under the highest, and with nitrogen can put it further. Its conduction edge passes over up to as many empty levels that are spread over fewer than ten atoms.", "run_times": ["r²SCAN and HSE06 on the channel's crystal in our DFT code (8 atoms): 26 s on 16 vCPUs (Intel Xeon).", "melt, quench and vibrations of the glass with PET-MAD, 6 runs (105 atoms): 854 to 948 s each on 4 vCPUs (Intel Xeon).", "r²SCAN relaxation of the glass in our DFT code, 6 runs (105 atoms): 147 to 746 s each on 16 vCPUs (AMD EPYC, Intel Xeon).", "levels of the glass in our DFT code, once with HSE06 and twice with dielectric-dependent PBE0, 6 runs (105 atoms): 318 to 396 s each on 16 vCPUs (AMD EPYC, Intel Xeon).", "melt and quench of the insulator on the channel with PET-MAD, 10 runs (219 atoms): 588 to 718 s each on 16 vCPUs (Intel Xeon).", "r²SCAN relaxation of the stack in our DFT code, 10 runs (219 atoms): 97 to 202 s each on 16 vCPUs (AMD EPYC, Intel Xeon)."]}